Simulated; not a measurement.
{"formula": "Rb2SnSb2Se6", "space_group": "P-3", "property": "spin–orbit splittings at the band edges", "method": {"name": "r²SCAN with spin–orbit coupling", "program": "dft", "known_error": "In our tests on 11 semiconductors with no atom heavier than tellurium, r²SCAN's split-off energies were typically 5% under the measured ones (in Carrier and Wei, arXiv:cond-mat/0403409), while its gaps are usually too narrow, and its spin splittings have had only one test against measurement (Sakano et al., arXiv:1205.3005)."}, "notes": ["The bands, and so the gap, were made self-consistent with spin–orbit coupling, with no atom moved.", "The crystal has an inversion, which with time reversal keeps every level twofold, so no band's spins are split.", "Coordinates of k are in the reciprocal axes of the conventional cell.", "The remaining notes are on the crystal's structure and ground state.", "Without spin–orbit coupling, a narrow gap in r²SCAN+rVV10 of a compound of Sb, Te, Hg or Tl can be too wide as well as too narrow."], "structure": {"cell": {"a": 7.225, "c": 7.766}, "sites": [["Rb", "2d", "1/3", "2/3", 0.4249], ["Sn", "1a", 0, 0, 0], ["Sb", "2d", "1/3", "2/3", 0.9596], ["Se", "6g", 0.0913, 0.3275, 0.7817]], "relaxed_in": "r²SCAN+rVV10", "starting_structure": "a calculated one, made by putting other elements into a structure from the Materials Project or the Crystallography Open Database and relaxing it with the learned potential PET-OMat"}, "values": {"r²SCAN_gap_without_the_coupling_eV": 0.97, "r²SCAN_gap_with_the_coupling_eV": 0.96, "valence_top_at": "near k = (0.28, −0.05, 0.44)", "conduction_bottom_at": "Γ", "valence_spin_splitting_meV": 0, "valence_spin_splitting_coefficient_α_eV_Å": 0, "conduction_spin_splitting_meV": 0, "conduction_spin_splitting_coefficient_α_eV_Å": 0}, "ground_state": {"method": "r²SCAN+rVV10", "program": "dft", "energy_above_hull_meV_per_atom": 6, "magnetic_order": "none"}, "notes_on_the_results": {"notes": ["Without the coupling, neither edge is a threefold level that lies clear of the other bands, so no split-off energy is given."]}, "run_times": {"this_property": ["r²SCAN single point, 2 runs (11 atoms): 9 s (36 k-points) and 13 s (5×5×5 k-mesh) on 4 vCPUs (Intel Xeon).", "r²SCAN single point with band energies (11 atoms, 81 k-points, bands at 88 k-points): 8 s on 16 vCPUs (AMD EPYC).", "r²SCAN single point with band energies, 3 runs (11 atoms, 81 k-points): from 15 s (bands at 15 k-points) to 21 s (bands at 30 k-points) on 4 vCPUs (Intel Xeon), summing to 57 s.", "r²SCAN+SOC single point with band energies (11 atoms, 4×4×4 k-mesh, with a search for the band edges over many further k-points): 11 s on 16 vCPUs (AMD EPYC).", "Together these used 10 vCPU-minutes."]}}